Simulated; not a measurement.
{"formula": "Fe5PdPt6", "space_group": "Cmmm", "property": "relaxed structure and formation energy", "method": {"name": "r²SCAN", "program": "our DFT code", "known_error": "On magnetic metals in our tests, it missed measured formation enthalpies by 0.08 eV per atom and volumes by 2% on average. Its competing phases and elements may have used any of our builds. Put on one zero, their energies agreed within 0.13 meV per atom in nine of ten, but about one magnetic run in fifty ended in another state."}, "notes": ["A learned potential took the relaxation's first steps, and DFT finished it. No distortion of lower symmetry was looked for, except any that an order of spins or orbitals brings, so the crystal may be unstable against one.", "The values with spin–orbit coupling rest on a further run, with no atom moved and the spins started along c. All the others leave it out. In our tests on six compounds, our DFT code and VASP differed by 0.01 eV per atom on average in the coupling's effect on the formation energy.", "The hull is built from a list of measured and predicted phases of these elements, in the same method. Most of those were relaxed by a learned potential and then loosely by DFT, which in a few left the potential's cell as it was.", "In our tests the cohesive energies of 22 transition metals missed by 0.4 eV per atom on average, and a compound carries its elements' errors in proportion.", "The states at the Fermi level are averaged over about 0.1 eV.", "A label such as Fe1 counts that element's sites, in the structure's order.", "The formation energy is relative to ferromagnetic bcc Fe, fcc Pd (ferromagnetic in r²SCAN, unlike the real metal; the moments lower that metal by about 10 meV per Pd atom) and fcc Pt.", "Our list of phases has no other structure of this formula, so none was compared.", "r²SCAN puts the magnetic metals Cr, Fe and Co too low in energy beside many of their compounds, so one that has been made can seem unstable, most of all where that element is among its competing phases. In our tests, the formation energies of CoSb, Co₂P, Zr₂Co, HfCo₂, FeGe, FeSi and Cr₃Si lay about 0.1 to 0.2 eV per atom above measured ones, but those of Pt's alloys with Cr or Fe (CrPt₃, FePt, FePt₃ and Fe₃Pt) lay about as far below.", "r²SCAN can give a metal moments that are too large, or that the real one lacks, and can choose the wrong order."], "values": {"formation_energy_eV_per_atom": -0.315, "energy_above_hull_meV_per_atom": 0, "cohesive_energy_eV_per_atom": 5.44, "band_gap_eV": 0.0, "states_at_fermi_level_per_eV_per_atom": 0.52, "unenhanced_sommerfeld_coefficient_mJ_per_K2_per_mol_of_atoms": 1.24, "density_g_per_cm3": 15.18, "volume_Å3_per_atom": 14.18, "magnetic_order": "ferromagnetic", "kind_of_order_is_decided_in_this_method": true, "net_moment_μB_per_formula_unit": 19.17, "formation_energy_with_spin_orbit_eV_per_atom": -0.3, "band_gap_with_spin_orbit_eV": 0.0, "states_at_fermi_level_with_spin_orbit_per_eV_per_atom": 0.55, "dimensions_of_bonding": 3, "is_polar": false, "nearest_neighbours_Å": {"Fe–Pt": 2.62, "Fe–Fe": 2.64, "Pd–Pt": 2.71}, "neighbours": {"Fe1": "8 Pt (4 at 2.62 and 4 at 2.73 Å) and 4 Fe at 2.82 Å [cuboctahedron]", "Fe2": "4 Fe (2 at 2.64 and 2 at 2.82 Å) and 8 Pt (2 at 2.64, 2 at 2.69 and 4 at 2.70 Å) [cuboctahedron]", "Fe3": "8 Pt (4 at 2.69, 2 at 2.73 and 2 at 2.74 Å), 2 Pd at 2.71 Å and 2 Fe at 2.85 Å [cuboctahedron]", "Pd": "8 Pt (4 at 2.71 and 4 at 2.77 Å) and 4 Fe at 2.71 Å [cuboctahedron]", "Pt1": "6 Fe (2 at 2.62, 2 at 2.69 and 2 at 2.74 Å), 4 Pt at 2.77 Å and 2 Pd at 2.77 Å [cuboctahedron]", "Pt2": "7 Fe at 2.64 to 2.73 Å, 1 Pd at 2.71 Å and 4 Pt (2 at 2.73 and 2 at 2.77 Å) [cuboctahedron]"}, "shortest_distances_of_other_pairs_Å": {"Pd–Pd": 3.88}, "lowest_mixture_of_other_formulas": [{"formula": "FePt", "space_group": "P4/mmm", "share_of_atoms": 0.667, "formation_energy_eV_per_atom": -0.341, "structure_is_from": "the Materials Project"}, {"formula": "FePdPt2", "space_group": "P4/mmm", "share_of_atoms": 0.333, "formation_energy_eV_per_atom": -0.261, "structure_is_by_analogy": true}], "energy_above_that_mixture_meV_per_atom": -1}, "structure": {"cell": {"a": 3.882, "b": 11.727, "c": 7.477}, "sites": [["Fe", "2a", 0, 0, 0], ["Fe", "4i", 0, 0.3261, 0], ["Fe", "4j", 0, 0.339, 0.5], ["Pd", "2d", 0, 0, 0.5], ["Pt", "4l", 0, 0.5, 0.2354], ["Pt", "8n", 0, 0.168, 0.2518]], "relaxed_in": "r²SCAN", "before_relaxation": {"source": "a calculated one from the Alexandria database", "space_group": "Cmmm", "cell": {"a": 3.886, "b": 11.66, "c": 7.603}, "sites": [["Fe", "2a", 0, 0, 0], ["Fe", "4i", 0, 0.3292, 0], ["Fe", "4j", 0, 0.3334, 0.5], ["Pd", "2d", 0, 0, 0.5], ["Pt", "4l", 0, 0.5, 0.2371], ["Pt", "8n", 0, 0.1678, 0.2471]]}}, "run_times": {"relaxation_and_ground_state": ["The learned potential PET-OMat, first guess at the structure, which DFT may not use (12 atoms): 7 s on 4 vCPUs (AMD EPYC).", "Our DFT code, r²SCAN single point, 13 runs: from 17 s (12 atoms, 225 k-points, light settings) to 61 s (12 atoms, 225 k-points, spin-polarised, light settings) on 4 vCPUs (AMD EPYC), summing to 6.9 min.", "Our DFT code, r²SCAN single point, 27 runs (spin-polarised): from 10 s (12 atoms, 270 k-points, light settings) to 82 s (48 atoms, 72 k-points, light settings) on 16 vCPUs (AMD EPYC), summing to 14 min.", "Our DFT code, r²SCAN relaxation, 5 runs (spin-polarised): from 23 s (12 atoms, 240 k-points, 7 steps) to 67 s (24 atoms, 180 k-points, 4 steps) on 16 vCPUs (AMD EPYC), summing to 3.6 min.", "Our DFT code, r²SCAN relaxation (24 atoms, 120 k-points, spin-polarised, 6 steps): 8.1 min on 16 vCPUs (AMD EPYC).", "Our DFT code, r²SCAN single point with band energies (12 atoms, 540 k-points, bands at 204 k-points, spin-polarised): 42 s on 16 vCPUs (AMD EPYC).", "Our DFT code, r²SCAN single point with density of states (12 atoms, 108 k-points, 864-point k-mesh for the density of states, spin-polarised): 22 s on 16 vCPUs (AMD EPYC).", "Our DFT code, r²SCAN+SOC single point with density of states (12 atoms, 108 k-points, 864-point k-mesh for the density of states): 78 s on 16 vCPUs (AMD EPYC).", "Together these used 7.9 vCPU-hours."]}}